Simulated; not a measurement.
{"formula": "TaNb(PO4)3", "space_group": "R3c", "property": "relaxed structure and formation energy", "method": {"name": "r²SCAN", "program": "dft", "known_error": "On oxides and halides in our tests, it missed measured formation enthalpies by 0.07 eV per atom and volumes by 1% on average. Its competing phases and elements may have used one too. Put on one zero, their energies agreed within 0.13 meV per atom in nine of ten, but about one magnetic run in fifty ended in another state."}, "notes": ["A learned potential took the relaxation's first steps, and DFT finished it. No distortion of lower symmetry was looked for, except any that an order of spins or orbitals brings, so the crystal may be unstable against one.", "The values with spin–orbit coupling rest on a further run, with no atom moved and the spins started along c. All the others leave it out.", "The hull is built from a list of measured and predicted phases of these elements, in the same method. Most of those were relaxed by a learned potential and then loosely by DFT, which in a few left the potential's cell as it was.", "In our tests the cohesive energies of 22 transition metals missed by 0.4 eV per atom on average, and a compound carries its elements' errors in proportion.", "A label such as O1 counts that element's sites, in the structure's order.", "The formation energy is relative to bcc Ta, bcc Nb, black P (measured enthalpies usually start from red P or else from white P, which lies higher) and O₂ molecules.", "Our list of phases has no other structure of this formula, so none was compared.", "r²SCAN can choose the wrong magnetic order, or give one to a crystal that really has none."], "caution": "Some of these results are doubtful; see the notes after them.", "values": {"formation_energy_eV_per_atom": -2.639, "energy_above_hull_meV_per_atom": 0, "cohesive_energy_eV_per_atom": 6.09, "band_gap_eV": 0.34, "gap_is_direct": false, "least_direct_gap_eV": 0.36, "density_g_per_cm3": 3.79, "volume_Å3_per_atom": 14.41, "magnetic_order": "ferromagnetic", "kind_of_order_is_decided_in_this_method": false, "net_moment_μB_per_formula_unit": 1.0, "formation_energy_with_spin_orbit_eV_per_atom": -2.638, "band_gap_with_spin_orbit_eV": 0.31, "dimensions_of_bonding": 3, "is_polar": true, "nearest_neighbours_Å": {"P–O": 1.51, "Ta–O": 1.95, "Nb–O": 2.02}, "neighbours": {"Ta": "6 O (3 at 1.95 and 3 at 1.98 Å) [TaO₆ octahedron]", "Nb": "6 O at 2.02 Å [NbO₆ octahedron, angles 87 to 94°]", "P": "4 O (2 at 1.51, 1 at 1.54 and 1 at 1.55 Å)", "O1 and O3": "1 P at 1.51 Å and 1 Nb at 2.02 Å (P–O–Nb 154 to 155°)", "O2 and O4": "1 P at 1.54 to 1.55 Å and 1 Ta at 1.95 to 1.98 Å (P–O–Ta 150 to 157°)"}, "lowest_mixture_of_other_formulas": [{"formula": "TaNb3(PO4)6", "space_group": "R3", "share_of_atoms": 0.667, "formation_energy_eV_per_atom": -2.618, "structure_is_by_analogy": true}, {"formula": "TaO(PO4)", "space_group": "Pnma", "share_of_atoms": 0.275, "formation_energy_eV_per_atom": -2.812, "structure_is_from": "the Materials Project"}, {"formula": "P2O5", "space_group": "Pnma", "share_of_atoms": 0.055, "formation_energy_eV_per_atom": -2.118, "structure_is_from": "the Materials Project"}, {"formula": "P", "share_of_atoms": 0.004}], "energy_above_that_mixture_meV_per_atom": -5}, "structure": {"cell": {"a": 8.797, "c": 21.93}, "sites": [["Ta", "6a", 0, 0, -0.001], ["Nb", "6a", 0, 0, 0.2165], ["P", "18b", 0.0052, 0.287, 0.108], ["O", "18b", 0.021, 0.2028, 0.7663], ["O", "18b", 0.0328, 0.1969, 0.0521], ["O", "18b", 0.1521, 0.4666, 0.832], ["O", "18b", 0.1725, 0.4686, 0.1149]], "relaxed_in": "r²SCAN", "before_relaxation": {"source": "a guess, made by putting other elements into another crystal's structure, and relaxing or resizing it with learned potentials", "space_group": "R3c", "cell": {"a": 8.742, "c": 22.234}, "sites": [["Ta", "6a", 0, 0, 0], ["Nb", "6a", 0, 0, 0.2169], ["P", "18b", 0.0036, 0.2834, 0.108], ["O", "18b", 0.0253, 0.2036, 0.7654], ["O", "18b", 0.0364, 0.1996, 0.0524], ["O", "18b", 0.1636, 0.4689, 0.83], ["O", "18b", 0.1698, 0.4654, 0.1171]]}}, "notes_on_the_results": {"notes": ["The lowest orders that were compared lie within 1 meV per magnetic atom of each other, so in this method the crystal would order only below about 10 K, if at all, unless other pairs of spins couple more strongly.", "Through its 6 O, Ta shares corners with 6 P. Through its 6 O, Nb shares corners with 6 P. Through its 4 O, P shares corners with 2 Ta and 2 Nb.", "The relaxed crystal is itself among the listed phases, one built by analogy with a form of TiTaP₃O₁₂.", "The magnetic order is undecided, since the lowest states are too close to rank with confidence.", "The gap depends on the order: in r²SCAN and on the same k-points, another state, with opposed spins and no net moment, has a gap that is 0.10 eV wider.", "The band gap is indirect, from Γ to a point near k = (0.22, 0, 0.22). At their nearest, the two edges' k-points lie 0.19 Å⁻¹ apart. Both edges of the gap belong to the majority spin. The least direct gap within one spin lies at a point near k = (0.17, 0, 0.17). Here k is in the reciprocal axes of the conventional cell.", "Spin–orbit coupling changes the gap by at most a third, and on average narrows the direct gaps by under a third of the least one, so the bands are taken not to be inverted by it.", "Without a U, the gap in r²SCAN of a compound with moments on an open d shell can be several times too narrow."]}, "run_times": {"relaxation_and_ground_state": ["The learned potential PET-MAD, first guess at the structure, which DFT may not use (34 atoms): 19 s on 4 vCPUs (AMD EPYC).", "r²SCAN single point, 3 runs (34 atoms): from 11 s (3×3×3 k-mesh, light settings) to 34 s (25 k-points, spin-polarised) on 4 vCPUs (AMD EPYC), summing to 75 s.", "r²SCAN single point, 9 runs (spin-polarised): from 13 s (34 atoms, 3×3×3 k-mesh, light settings) to 8.9 min (68 atoms, 64 k-points) on 16 vCPUs (AMD EPYC), summing to 14 min.", "r²SCAN relaxation (34 atoms, 50 k-points, spin-polarised, 8 steps): 44 s on 16 vCPUs (AMD EPYC).", "r²SCAN single point with band energies, 3 runs (34 atoms, spin-polarised): from 15 s (3×3×3 k-mesh, bands at 14 k-points) to 66 s (128 k-points, bands at 33 k-points) on 16 vCPUs (AMD EPYC), summing to 2.3 min.", "r²SCAN+SOC single point with band energies, 2 runs (34 atoms, 3×3×3 k-mesh): 3.3 min (bands at 14 k-points) and 29 min (with a search for the band edges over many further k-points) on 16 vCPUs (AMD EPYC).", "Together these used 13 vCPU-hours."]}}